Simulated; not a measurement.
{"formula": "ThH2Br2", "space_group": "R-3m", "property": "band gap", "method": {"name": "HSE06, without phonons or spin–orbit coupling, but for the values that name the coupling", "program": "dft", "known_error": "In our tests on 150 semiconductors to which it gave 1 to 4 eV, HSE06 missed the measured gap by 0.3 eV on average, and was up to about 1 eV too narrow in ionic ones."}, "notes": ["The change that spin–orbit coupling makes to the gap is from HSE06 made self-consistent with it.", "In our tests on 16 gaps under 4 eV, HSE06 with the coupling was 0.2 eV narrower than measured on average, and it can be 1 eV narrower in an ionic crystal.", "Coordinates of k are in the reciprocal axes of the conventional cell."], "structure": {"cell": {"a": 3.852, "c": 24.467}, "sites": [["Th", "3a", 0, 0, 0], ["H", "6c", 0, 0, 0.3149], ["Br", "6c", 0, 0, 0.4234]], "relaxed_in": "r²SCAN+rVV10", "starting_structure": "a calculated one from the Alexandria database"}, "values": {"band_gap_eV": 3.72, "gap_type": "indirect", "valence_top_at": "zone-boundary point k = (0, 0.5, 1)", "conduction_bottom_at": "zone-boundary point k = (0, 0, 1.5)", "least_direct_gap_eV": 3.88, "least_direct_gap_at": "zone-boundary point k = (0, 0, 1.5)", "band_gap_with_spin_orbit_eV": 3.54, "least_direct_gap_with_spin_orbit_eV": 3.71}, "ground_state": {"method": "r²SCAN+rVV10", "program": "dft", "energy_above_hull_meV_per_atom": 0, "band_gap_eV": 3.3, "band_gap_with_spin_orbit_eV": 3.11, "magnetic_order": "none"}, "run_times": {"this_property": ["HSE06 single point with band energies, 2 runs (5 atoms): 6 s (50 k-points, bands at 4 k-points) and 7 s (49 k-points, bands at 2 k-points) on 16 vCPUs (AMD EPYC).", "HSE06+SOC single point with band energies (5 atoms, 49 k-points, bands at 2 k-points): 18 s on 16 vCPUs (AMD EPYC).", "Together these used 8.3 vCPU-minutes."]}}